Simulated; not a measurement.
{"material": "amorphous Ni₅₂Hf₃₅Al₁₃", "family": "amorphous metals", "design": {"base": "Ni", "second": "Hf", "second_percent": 35, "third": "Al", "third_percent": 13, "fourth": null, "fourth_percent": 0}, "nominal_atomic_percent": {"Al": 13.0, "Hf": 35.0, "Ni": 52.0}, "method": "One cell of this glass, which learned potentials quenched from the melt and DFT then relaxed. One cell's values scatter about the glass's. So fast a quench leaves more disorder than a real glass has, and the composition may really crystallise or unmix. VASP then calculated the cells in r²SCAN at one k-point, without spin. A cell counts as relaxed if no force is over 0.15 eV/Å. A learned potential proposes how the ions follow a strain, and directions in which it slides are pinned. That can leave one cell's modulus a fifth too high. The moduli are Voigt's averages, an upper bound. Neighbours are counted within the mean of their solid-angle shells, and their means are over the atoms. The mean bond length is over all those pairs. The check against measurements used each kind of bond's median instead, and not this mean. The formation energy is from the elements' crystals and molecules, whose runs had their own cutoff and k-meshes, with no correction.", "check_against_measurements": {"summary": "Against measurements on amorphous metals, this method's mean error, and its root-mean-square error in a change, were: density 3% high and 9% (31 cases); Young's modulus 9% low and 17% (58 cases, and 2 with no value). Over amorphous materials of all sorts, they were 1% high and 2% for 50 bond lengths, and 1% high and 13% for 53 coordination numbers. No formation energy or thermal conductivity was compared. Magnetisations were compared almost only for alloys rich in Fe, Co and Ni. The spins start parallel, so a dilute alloy can keep a moment here and really be no ferromagnet, as Co₄₅Y₅₅ did, with 0.12 T.", "properties": {"density": {"bar": "missed, with an error in a change of 9%, against a bar of 5.5% and 80% for predicting no change", "least_change_taken_as_resolved": "10%"}, "Young's modulus": {"bar": "missed, with an error in a change of 17% (20% among films), against a bar of 11% and 81% for predicting no change", "least_change_taken_as_resolved": "22%"}}}, "atoms_in_the_cell": {"Al": 14, "Hf": 36, "Ni": 54}, "density_g_per_cm3": 10.829, "mean_coordination": 12.0, "mean_bond_length_angstrom": 2.777, "formation_energy_ev_per_atom": -0.421, "failures": ["It gave no elastic constants. They came out unstable, which this method's noise can cause."], "structure_from_the_learned_potential": {"cubic_cell_side_angstrom": 11.533, "positions_angstrom": {"Al": [[4.07, 0.61, 10.134], [10.349, 0.137, 8.182], [2.835, 1.967, 8.131], [8.8, 7.345, 5.711], [5.086, 5.29, 2.224], [5.689, 4.872, 9.569], [0.716, 7.271, 10.619], [9.693, 4.319, 8.275], [8.702, 5.793, 0.712], [3.633, 4.071, 4.163], [2.075, 7.662, 4.917], [1.05, 3.406, 4.301], [9.663, 8.336, 3.261], [4.019, 6.849, 6.496]], "Hf": [[8.217, 1.959, 9.385], [10.485, 3.515, 10.922], [7.721, 3.874, 2.704], [5.65, 2.641, 11.343], [11.296, 5.906, 5.045], [5.87, 7.18, 11.264], [4.677, 4.085, 6.976], [6.816, 7.169, 3.582], [2.753, 1.134, 3.497], [1.618, 2.243, 10.699], [4.165, 9.793, 4.391], [9.023, 8.017, 10.359], [6.281, 8.747, 6.404], [7.778, 6.465, 8.239], [3.154, 6.362, 9.264], [8.728, 1.225, 4.68], [9.744, 1.575, 1.847], [0.865, 9.789, 6.94], [0.548, 1.42, 6.318], [1.153, 4.353, 8.172], [2.633, 3.996, 1.439], [5.652, 2.062, 4.612], [7.335, 10.398, 2.924], [7.878, 11.137, 7.296], [0.965, 10.015, 3.671], [3.198, 7.528, 2.25], [0.796, 0.059, 1.048], [3.578, 10.356, 1.323], [6.845, 9.915, 11.405], [4.516, 9.363, 9.349], [8.334, 4.382, 5.668], [10.909, 7.101, 7.961], [11.136, 4.862, 2.059], [11.404, 9.848, 9.996], [4.832, 0.211, 7.13], [9.78, 10.064, 0.956]], "Ni": [[8.801, 10.642, 9.796], [10.95, 8.492, 5.369], [8.015, 0.599, 0.108], [3.119, 8.131, 11.245], [3.48, 3.729, 9.763], [1.921, 8.674, 9.032], [8.206, 3.047, 0.378], [5.98, 4.607, 4.373], [7.092, 1.478, 2.196], [0.02, 1.06, 3.755], [3.492, 9.107, 6.944], [10.541, 7.388, 0.951], [8.513, 9.682, 5.079], [1.051, 9.042, 0.963], [11.019, 3.755, 6.355], [10.412, 11.043, 5.782], [11.11, 2.388, 8.727], [6.356, 0.061, 9.468], [6.399, 6.179, 6.111], [1.417, 4.854, 10.76], [9.231, 5.957, 3.38], [2.298, 10.496, 10.674], [5.576, 0.337, 0.634], [0.92, 0.446, 9.114], [10.45, 0.778, 10.784], [7.053, 9.049, 8.901], [5.408, 7.126, 8.364], [7.243, 3.898, 7.932], [0.705, 2.486, 1.849], [2.579, 11.367, 5.823], [6.487, 4.88, 0.451], [8.02, 8.088, 1.375], [10.424, 5.856, 10.176], [3.312, 1.416, 0.892], [6.896, 1.907, 6.717], [5.106, 0.242, 2.915], [1.868, 5.579, 3.431], [2.291, 5.108, 5.903], [4.323, 6.45, 4.26], [0.416, 7.513, 3.018], [3.968, 5.545, 0.037], [5.419, 2.363, 8.767], [9.495, 9.157, 7.642], [1.674, 7.095, 7.195], [2.991, 2.445, 5.799], [9.341, 2.048, 6.997], [9.994, 10.827, 3.342], [10.119, 3.389, 4.0], [4.901, 2.84, 2.341], [5.532, 8.769, 1.913], [6.399, 11.162, 5.183], [8.109, 4.724, 10.142], [2.758, 10.972, 8.323], [1.399, 6.379, 1.088]]}}, "structure_relaxed_by_dft": {"cubic_cell_side_angstrom": 11.521, "positions_angstrom": {"Al": [[3.988, 0.589, 10.152], [10.351, 0.185, 8.18], [2.874, 1.981, 8.129], [8.763, 7.359, 5.722], [5.095, 5.301, 2.249], [5.691, 4.864, 9.558], [0.722, 7.285, 10.618], [9.668, 4.33, 8.265], [8.66, 5.777, 0.724], [3.658, 4.068, 4.19], [2.101, 7.687, 4.889], [1.054, 3.413, 4.338], [9.595, 8.284, 3.223], [4.013, 6.832, 6.49]], "Hf": [[8.204, 1.925, 9.393], [10.447, 3.546, 10.93], [7.725, 3.819, 2.71], [5.575, 2.63, 11.319], [11.27, 5.928, 5.082], [5.919, 7.151, 11.257], [4.687, 4.083, 6.983], [6.814, 7.197, 3.552], [2.749, 1.158, 3.486], [1.628, 2.363, 10.716], [4.162, 9.8, 4.344], [9.044, 7.999, 10.363], [6.231, 8.74, 6.404], [7.762, 6.463, 8.235], [3.15, 6.343, 9.223], [8.722, 1.211, 4.666], [9.768, 1.554, 1.827], [0.882, 9.757, 6.85], [0.602, 1.396, 6.339], [1.132, 4.334, 8.128], [2.635, 4.039, 1.481], [5.628, 2.02, 4.627], [7.387, 10.407, 2.887], [7.871, 11.111, 7.263], [0.994, 10.0, 3.563], [3.213, 7.518, 2.25], [0.856, 0.115, 0.954], [3.565, 10.36, 1.281], [6.882, 9.929, 11.358], [4.47, 9.34, 9.365], [8.322, 4.37, 5.666], [10.928, 7.112, 7.967], [11.093, 4.874, 2.096], [11.395, 9.856, 9.919], [4.823, 0.165, 7.162], [9.85, 10.033, 0.941]], "Ni": [[8.815, 10.619, 9.761], [10.871, 8.55, 5.311], [8.055, 0.584, 0.127], [3.132, 8.068, 11.23], [3.497, 3.743, 9.724], [1.901, 8.608, 8.977], [8.16, 3.025, 0.36], [5.998, 4.58, 4.386], [7.103, 1.462, 2.17], [11.496, 1.037, 3.821], [3.48, 9.083, 6.96], [10.538, 7.375, 0.934], [8.489, 9.69, 5.064], [1.017, 9.034, 0.915], [10.981, 3.709, 6.333], [10.354, 11.044, 5.837], [11.049, 2.418, 8.725], [6.304, 0.036, 9.436], [6.398, 6.185, 6.098], [1.441, 4.922, 10.727], [9.184, 5.88, 3.487], [2.272, 10.384, 10.627], [5.562, 0.318, 0.62], [0.969, 0.557, 9.182], [10.439, 0.797, 10.738], [7.04, 9.026, 8.9], [5.402, 7.109, 8.37], [7.246, 3.867, 7.922], [0.753, 2.469, 1.986], [2.621, 11.379, 5.812], [6.442, 4.828, 0.471], [7.997, 8.11, 1.33], [10.436, 5.85, 10.161], [3.323, 1.505, 0.936], [6.86, 1.872, 6.715], [5.123, 0.249, 2.893], [1.872, 5.582, 3.467], [2.3, 5.079, 5.935], [4.347, 6.438, 4.268], [0.388, 7.507, 3.048], [3.948, 5.567, 0.034], [5.398, 2.33, 8.744], [9.452, 9.114, 7.639], [1.661, 7.061, 7.137], [2.985, 2.438, 5.791], [9.313, 2.031, 6.97], [10.029, 10.774, 3.362], [10.118, 3.357, 3.986], [4.951, 2.866, 2.347], [5.533, 8.798, 1.849], [6.367, 11.107, 5.174], [8.076, 4.745, 10.137], [2.701, 10.957, 8.303], [1.376, 6.376, 1.13]]}}, "run_times": ["melt and quench on the learned potential PET-MAD-S 1.6, 6 runs (96 to 104 atoms): 3,994 to 4,606 s each on 4 vCPUs (Intel Xeon).", "r²SCAN relaxation in VASP, 6 runs (96 to 104 atoms): 1,181 to 2,527 s each on 16 vCPUs (AMD EPYC, Intel Xeon).", "r²SCAN elastic constants in VASP, 5 runs (96 to 104 atoms): 1,160 to 1,458 s each on 16 vCPUs (AMD EPYC, Intel Xeon).", "r²SCAN elastic constants in VASP, with no result: 1,126 s on 16 vCPUs (AMD EPYC)."]}